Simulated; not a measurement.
{"formula": "CsPtHCl6", "space_group": "P1", "property": "refractive index and optical absorption", "method": {"name": "r²SCAN+rVV10 by independent particles, moved to HSE06's gap, without excitons, local fields, phonons or spin–orbit coupling", "program": "dft", "known_error": "In our tests on 54 crystals with direct gaps over 1.2 eV, it missed the refractive index measured below the gap by 3% on average, while Abbe numbers were about a quarter too high, and absorption near the edge was often only half the measured."}, "notes": ["If p, d or f levels of Pt form a band edge, spin–orbit coupling mixes them, which can brighten a weak or forbidden transition, though not one that parity forbids, and can shrink the spread between polarisations.", "If this gap lies between the filled and the empty d levels of Pt, excitations within that shell can absorb light far below it.", "The onsets share the error of HSE06's gap. We have no test on such crystals, and in our tests on nine compounds of Pd, Pt or Ir without moments, none an oxide, fluoride or chloride, HSE06 missed the measured gap by 0.3 eV on average, either way.", "Coordinates of k are in the reciprocal axes of the conventional cell.", "The remaining notes are on the crystal's structure and ground state.", "In our tests on compounds of Rh, Ir, Pd, Pt or Au with oxygen or a halogen, the gap in r²SCAN+rVV10 was typically 30 to 50% narrower than HSE06's, which may itself be too wide."], "caution": "The crystal's structure or ground state is in some doubt; see the notes after the results.", "structure": {"cell": {"a": 5.982, "b": 6.616, "c": 7.221, "alpha": 105.27, "beta": 92.04, "gamma": 116.04}, "sites": [["Cs", "1a", 0, 0, 0], ["Pt", "1a", 0.7444, 0.2049, 0.5426], ["H", "1a", 0.2668, 0.2269, 0.5493], ["Cl", "1a", 0.5178, 0.4214, 0.5796], ["Cl", "1a", 0.4711, 0.9368, 0.2527], ["Cl", "1a", 0.4902, 0.9721, 0.7208], ["Cl", "1a", 0.9967, 0.4444, 0.3699], ["Cl", "1a", 1.023, 0.4662, 0.8328], ["Cl", "1a", 0.9704, 0.9929, 0.5019]], "relaxed_in": "r²SCAN+rVV10", "starting_structure": "a calculated one from the Alexandria database"}, "values": {"refractive_index_at_long_wavelengths": 1.92, "electronic_permittivity": 3.7, "refractive_index_at_589_nm": 2.01, "refractive_index_at_589_nm_by_polarisation": {"at 42° from c": 1.97, "at 32° from b": 2.0, "at 43° from a": 2.07}, "birefringence_at_long_wavelengths": 0.086, "birefringence_at_589_nm": 0.098, "abbe_number": 12, "onset_of_direct_absorption_at_1_per_μm_eV": 3.04, "onset_above_band_gap_eV": 0.22, "onset_of_direct_absorption_at_10_per_μm_eV": 3.39, "direct_absorption_at_589_nm_per_μm": 0, "efficiency_of_an_ideal_solar_cell_0.5_μm_thick_by_direct_absorption_percent": 4.1}, "ground_state": {"method": "r²SCAN+rVV10", "program": "dft", "energy_above_hull_meV_per_atom": 55, "magnetic_order": "none"}, "notes_on_the_results": {"notes": ["Every transition is moved up by 1.09 eV, which makes the least direct gap 2.92 eV, as in HSE06. The band gap in HSE06 is 2.82 eV, and without phonons nothing is absorbed between the two.", "The transition across r²SCAN+rVV10's least direct gap, at the zone-boundary point k = (0.5, 0, −0.5), is forbidden or nearly so: its Kane energy 2|p|²/m is under 0.01 eV. The first transition at that point whose mean Kane energy is 1 eV or more lies 2.25 eV higher.", "Some polarisation reaches 1 per μm at 3.00 eV, and at 3.17 eV all of them do, a spread of 0.17 eV. The first polarisation lies at 42° from c and the last at 20° from b, 76° apart.", "Up to 10 eV, the mean ε₂, smoothed by 0.1 eV, has peaks of 3.1 at 4.1 eV, 2.5 at 5.3 eV, 4.0 at 6.5 eV and 2.2 at 8.7 eV.", "Sunlight (AM1.5G) offers 3.0 mA/cm² above the band gap of 2.82 eV, of which a film 500 nm thick on a mirror, with no reflection at its front, absorbs 1.8 by direct transitions. With only the radiative loss of a perfect absorber with that gap, a film's efficiency would be 4.1%.", "The remaining notes are on the crystal's structure and ground state.", "The crystal's relaxation moved far from the starting structure.", "Started from a learned potential's guess instead, DFT relaxes the crystal into another form, with space group Cm and 27.07 Å³ per atom, which is 9 meV per atom lower, and which the energy above the hull doesn't count."]}, "run_times": {"this_property": ["HSE06 single point with band energies (9 atoms, 48 k-points, bands at 6 k-points): 37 s on 16 vCPUs (Intel Xeon).", "r²SCAN+rVV10 single point with independent-particle optics (9 atoms, 80 k-points, 85 bands, k·p interpolation between the k-points): 85 s on 4 vCPUs (Intel Xeon).", "r²SCAN+rVV10 single point with independent-particle optics (9 atoms, 80 k-points, 1 k-point for the optics, 22 empty bands): 68 s on 4 vCPUs (Intel Xeon).", "Together these used 20 vCPU-minutes."]}}